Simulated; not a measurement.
{"formula": "Rb5OsO6", "space_group": "C2/m", "property": "refractive index and optical absorption", "method": {"name": "r²SCAN by independent particles, moved to HSE06's gap, without excitons, local fields, phonons or spin–orbit coupling", "program": "dft", "known_error": "We have no test on magnets, and in our tests on 54 other crystals with direct gaps over 1.2 eV, it missed the refractive index measured below the gap by 3% on average."}, "notes": ["Spin–orbit coupling, which is left out, may change the gap and this spectrum.", "The onsets share the error of HSE06's gap. In our one test on a magnet of a 4d or 5d metal HSE06's gap was about 2 eV wider than the measured one, and in 44 magnetic insulators of 3d metals it missed by 0.7 eV on average.", "Coordinates of k are in the reciprocal axes of the conventional cell.", "The remaining notes are on the crystal's structure and ground state.", "The magnetic orders were compared without spin–orbit coupling, which is strong on Os, and can change which is lowest.", "r²SCAN can choose the wrong magnetic order, or give one to a crystal that really has none."], "caution": "Some of these results are doubtful; see the notes after them.", "values": {"refractive_index_at_long_wavelengths": 2.25, "electronic_permittivity": 5.08, "refractive_index_at_589_nm": 1.74, "refractive_index_at_589_nm_by_polarisation": {"at 37° from a": 1.5, "at 44° from b": 1.79, "at 53° from a": 1.91}, "birefringence_at_long_wavelengths": 0.231, "birefringence_at_589_nm": 0.413, "abbe_number": null, "onset_of_direct_absorption_at_1_per_μm_eV": 1.39, "onset_above_band_gap_eV": 0.06, "onset_of_direct_absorption_at_10_per_μm_eV": 1.41, "direct_absorption_at_589_nm_per_μm": 0, "efficiency_of_an_ideal_solar_cell_0.5_μm_thick_by_direct_absorption_percent": 13.1}, "structure": {"cell": {"a": 6.639, "b": 11.376, "c": 6.432, "beta": 110.72}, "sites": [["Rb", "2a", 0, 0, 0], ["Rb", "4g", 0, 0.334, 0], ["Rb", "4h", 0, 0.1666, 0.5], ["Os", "2d", 0, 0.5, 0.5], ["O", "4i", 0.3258, 0, 0.6845], ["O", "8j", 0.179, 0.3822, 0.6837]], "relaxed_in": "r²SCAN", "starting_structure": "a calculated one, made by putting other elements into a structure from the Materials Project or the Crystallography Open Database and relaxing it with the learned potential PET-OMat"}, "ground_state": {"method": "r²SCAN", "program": "dft", "energy_above_hull_meV_per_atom": 0, "magnetic_order": "ferromagnetic", "kind_of_order_is_decided_in_this_method": false}, "notes_on_the_results": {"notes": ["Every transition is moved up by 1.19 eV, which makes the least direct gap 1.39 eV, as in HSE06. The band gap in HSE06 is 1.32 eV, and without phonons nothing is absorbed between the two.", "The transition across r²SCAN's least direct gap, at a point near k = (0.24, 0.22, −0.25), is weak: its Kane energy 2|p|²/m is 0.05 eV, as a mean over polarisations. The first transition at that point whose mean Kane energy is 1 eV or more lies 2.64 eV higher. But absorption is strong just above that gap, so the transition across the least direct gap doesn't describe the edge.", "The polarisations' onsets lie close together: their spread, from where one reaches 1 per μm to where all do, is 0.03 eV.", "Up to 8 eV, the mean ε₂, smoothed by 0.1 eV, has peaks of 9.0 at 1.5 eV, 7.8 at 4.3 eV and 2.3 at 5.6 eV.", "The mean index rises by 0.6334 from 656 to 486 nm, for an Abbe number of 1.2, which doesn't count, since the crystal absorbs at or near those wavelengths.", "Sunlight (AM1.5G) offers 35.4 mA/cm² above the band gap of 1.32 eV, of which a film 500 nm thick on a mirror, with no reflection at its front, absorbs 14.2 by direct transitions. With only the radiative loss of a perfect absorber with that gap, a film's efficiency would be 13.1%. That is as uncertain as the absorption near the edge.", "The shift exceeds the gap that it corrects, so the strength of the absorption near the edge is uncertain. Where that absorption is strong, the index is uncertain too, even at long wavelengths. In a magnet one shift for all transitions is crude, and those within an ion's own shell, which colour many such crystals, are missing. Its magnetic order, with its orbitals, has less symmetry than the given structure, and so adds to any difference between polarisations. Domains, or warmth, would average that part out. If p, d or f levels of Os form a band edge, spin–orbit coupling mixes them, which can brighten a weak or forbidden transition, though not one that parity forbids.", "HSE06 can hold up moments and open a false gap in a compound of a 4d or 5d metal that is really a metal, as many ruthenates and molybdates are.", "The remaining notes are on the crystal's structure and ground state.", "A distortion to a lower symmetry strains the crystal by up to 0.3% and shifts atoms by up to 0.03 Å, which is averaged out in the structure that is given.", "Without a U, the gap in r²SCAN of a compound with moments on an open d shell can be several times too narrow."]}, "run_times": {"this_property": ["HSE06 single point with band energies (12 atoms, 48 k-points, bands at 10 k-points, spin-polarised): 77 s on 16 vCPUs (Intel Xeon).", "r²SCAN single point with independent-particle optics (12 atoms, 210 k-points, 99 bands, k·p interpolation between the k-points, spin-polarised): 2.9 min on 16 vCPUs (Intel Xeon).", "r²SCAN single point with independent-particle optics (12 atoms, 210 k-points, 1 k-point for the optics, 20 empty bands, spin-polarised): 69 s on 16 vCPUs (Intel Xeon).", "Together these used 86 vCPU-minutes."]}}